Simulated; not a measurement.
{"material": "amorphous SiO₂/largely crystalline HfO₂ with an oxide layer of 75% Eu and 25% La", "family": "dipole layers between amorphous silica and largely crystalline hafnia", "design": {"dopant": "Eu", "codopant": "La", "share": 25}, "added_cations_1e14_per_cm2": {"Eu": 5.44, "La": 1.81}, "method": "Learned potentials made this structure. NEP89 quenched the two films, and PET-MAD relaxed them, and then, with every mass set to 25 u, melted the middle of the stack at 5000 K, held it at 3200 K for 4.5 ps, cooled it to 1400 K in 9 ps and then to 100 K, and relaxed it. r²SCAN in VASP at 420 eV (PAW, Γ point, dipole correction) then relaxed it for up to 12 steps, towards 0.12 eV/Å. Atoms tagged 0 stayed where the potentials put them, and those tagged 2 moved as one body. A threshold shift is the vacuum step of a blank, which is the same stack with a layer of HfO₂, less this stack's. The learned potential is poor for open 4f shells, so it melted Y in place of Eu, and only the DFT relaxation tells the two apart. There Eu is trivalent, with its 4f electrons held in the core, so their levels are left out of the gap. Our DFT code has no PAW file of Eu, Gd or Yb with 4f in the core, so VASP calculated these cells. The undoped ones are our DFT code's.", "check_against_measurements": "This method missed its check: for six elements, differences between mean shifts were 0.32 V off, where 0.25 was allowed and predicting no change gives 0.44. That supports a large change's direction, and not its size. The other quantities are unchecked. No measured shift was compared for Eu.", "limits": "There is no silicon channel, gate metal or fixed charge, and the layer was put at the interface by hand. The potentials have no explicit long-range electrostatics. PET-MAD's energies favour large dipoles more than r²SCAN's do, so it probably exaggerates differences between layers. The slab's free faces can set its gap. The melt's height is fixed by an assumed volume for each oxide, which the added thickness mostly repeats.", "note": "This is one small glass. Its step scatters from glass to glass by 0.6 to 1.2 V, depending on the layer, so only the mean of many is a prediction. A state's shares are of its weight inside VASP's PAW spheres, and another division would give other shares.", "zero_of_the_shifts": "The blank only adds HfO₂ to HfO₂, which should shift nothing, yet its vacuum step lies 0.26 ± 0.05 V from that of the stack with no layer, for an unknown cause. So the zero of these shifts is unsure by about that much, and those from the blank were mostly more negative than the measured ones.", "threshold_shift_of_all_cells_V": {"mean": -0.453, "standard_error": 0.068, "cells": 128, "mean_from_the_stack_with_no_layer": -0.188}, "r2SCAN": {"vacuum_step_hafnia_less_silica_eV": -1.585, "slab_gap_eV": 3.638, "highest_filled_state_shares": {"O": 0.98, "Si": 0.01, "Hf": 0.0, "Eu": 0.02, "La": 0.0}, "lowest_empty_state_shares": {"O": 0.15, "Si": 0.0, "Hf": 0.83, "Eu": 0.01, "La": 0.0}, "threshold_shift_V": -0.042, "largest_force_left_eV_per_angstrom": 0.604, "dopants": {"Eu": {"effective_coordination_number": 4.89, "oxygen_bond_angstrom": 2.293, "share_of_its_oxygens_on_Si": 0.29, "share_of_its_oxygens_on_Hf": 0.71}, "La": {"effective_coordination_number": 5.64, "oxygen_bond_angstrom": 2.446, "share_of_its_oxygens_on_Si": 0.5, "share_of_its_oxygens_on_Hf": 0.75}}, "Si_O_Si_bridges": 41, "oxygens_on_one_Si": 14, "O_O_bonds": 0}, "structure_from_the_learned_potentials": {"cell_angstrom": [10.5, 10.5, 29.0], "elements": "O O O Si O Si Si Si O O O O O O Si O Si Si O O O O O O Si O Si O O Si Si Si O Si O O O Si Si O O O O O O O O Si O O O Si O Si O O O O O O Si O Si O Si O Si O Si O Si O O O O O O O Hf O O O O O O Hf Hf Hf O Hf O Hf O O Hf O O O O O O O O O O Hf O O Hf O O O O Hf O Hf Hf O O O O Hf O Hf O O Hf O O O Hf Hf O O Hf Hf Hf Hf O Hf Hf O O Hf Eu Eu Eu La O La O O Eu O Eu O O O O Eu O O O O", "tags": "10100011111111100111100011000101010111110011101110101110000000100111000011211211212212221111122212121121122211221111222221211221111121222221222111111111111111111111", "positions_angstrom": [[1.427, 7.778, 12.097], [4.009, 0.845, 5.598], [2.6, 1.062, 9.798], [4.506, 9.771, 5.713], [3.148, 3.468, 6.065], [2.521, 4.906, 6.662], [3.546, 5.029, 9.61], [9.332, 2.876, 9.176], [5.709, 9.567, 12.58], [1.689, 2.249, 12.06], [9.204, 2.118, 13.055], [1.411, 6.591, 16.229], [2.558, 5.915, 10.525], [8.637, 7.303, 12.308], [5.203, 2.177, 12.191], [4.399, 2.02, 7.958], [7.486, 9.611, 5.904], [3.84, 2.048, 9.518], [1.479, 8.281, 9.612], [3.479, 9.171, 11.242], [5.633, 7.47, 11.245], [7.993, 0.663, 5.763], [10.472, 0.589, 6.148], [8.596, 8.468, 5.49], [5.095, 9.03, 11.166], [7.677, 6.256, 10.077], [9.773, 7.464, 6.046], [3.448, 8.718, 5.002], [9.188, 4.302, 8.175], [1.863, 8.962, 11.054], [3.411, 1.947, 6.661], [8.057, 2.88, 12.153], [0.634, 7.739, 5.156], [1.311, 1.413, 10.764], [2.069, 1.305, 7.319], [6.602, 2.213, 17.749], [8.071, 1.487, 15.454], [9.0, 6.933, 10.81], [1.295, 6.199, 11.566], [8.41, 3.037, 10.54], [2.666, 6.396, 5.954], [0.243, 10.16, 8.543], [9.335, 8.324, 9.987], [3.235, 3.493, 9.927], [1.418, 5.222, 12.805], [9.349, 5.873, 5.973], [5.687, 9.665, 9.768], [10.472, 5.96, 16.743], [10.364, 6.03, 10.757], [8.902, 1.745, 8.041], [4.961, 1.749, 10.642], [9.834, 4.478, 6.687], [5.13, 5.271, 9.936], [9.27, 1.128, 14.356], [0.224, 2.268, 9.821], [1.863, 9.152, 6.842], [10.144, 7.732, 7.623], [6.03, 9.548, 5.132], [9.42, 3.087, 5.882], [0.948, 4.583, 6.836], [9.185, 1.55, 6.441], [3.348, 5.159, 8.019], [6.093, 6.559, 9.955], [7.209, 9.273, 7.467], [2.166, 7.961, 5.728], [4.265, 1.482, 13.332], [0.028, 8.601, 8.934], [7.624, 4.269, 12.87], [1.078, 0.036, 7.203], [4.611, 9.432, 7.311], [5.838, 8.989, 8.265], [5.655, 7.423, 8.654], [9.294, 6.915, 16.193], [7.999, 0.369, 19.117], [1.634, 4.343, 23.946], [4.206, 4.886, 17.548], [0.387, 4.331, 20.425], [4.073, 0.834, 23.996], [2.713, 3.048, 20.113], [2.997, 7.177, 18.961], [1.669, 2.596, 21.989], [6.008, 3.804, 15.428], [1.633, 0.843, 23.942], [6.886, 7.837, 23.947], [10.475, 0.814, 20.234], [5.511, 4.337, 22.473], [0.262, 4.339, 22.47], [8.179, 6.086, 23.57], [4.019, 5.529, 14.267], [9.976, 2.655, 19.54], [6.665, 6.696, 14.685], [1.391, 6.299, 19.802], [6.654, 6.18, 18.124], [4.076, 4.336, 23.997], [5.51, 0.835, 22.474], [9.323, 0.838, 23.998], [4.304, 2.473, 19.132], [1.671, 9.587, 21.988], [8.197, 3.681, 19.482], [9.326, 4.338, 23.996], [10.373, 4.39, 16.3], [0.383, 7.914, 20.337], [9.642, 2.59, 22.18], [4.496, 7.415, 16.548], [10.453, 5.983, 18.392], [8.177, 9.585, 23.572], [9.647, 9.591, 22.183], [4.394, 2.585, 22.183], [6.726, 9.433, 19.877], [8.378, 8.254, 19.707], [6.921, 6.088, 21.987], [9.645, 6.088, 22.177], [3.08, 4.915, 20.076], [4.657, 6.022, 19.19], [5.667, 7.625, 20.284], [1.054, 2.501, 16.595], [8.176, 2.588, 23.573], [4.395, 9.584, 22.18], [6.922, 9.582, 21.989], [6.885, 4.34, 23.943], [1.635, 7.836, 23.94], [3.268, 5.804, 16.032], [1.672, 6.084, 21.984], [7.235, 0.235, 16.963], [6.739, 9.266, 15.446], [4.396, 6.085, 22.18], [0.26, 0.841, 22.473], [5.727, 0.732, 20.402], [1.037, 9.395, 17.908], [5.738, 4.472, 20.289], [9.889, 9.59, 19.097], [5.966, 4.938, 13.856], [9.327, 7.836, 23.993], [1.42, 2.858, 18.682], [0.262, 7.837, 22.468], [5.514, 7.835, 22.473], [2.926, 6.085, 23.569], [2.925, 2.587, 23.571], [4.075, 7.835, 23.997], [6.448, 7.533, 16.546], [2.927, 9.584, 23.571], [6.919, 2.586, 21.99], [6.882, 0.836, 23.943], [6.368, 2.552, 19.73], [4.434, 2.606, 16.832], [3.191, 9.657, 17.412], [2.68, 3.626, 13.313], [0.275, 8.977, 15.667], [6.784, 1.872, 12.369], [8.069, 3.674, 16.586], [5.099, 0.546, 16.346], [2.583, 1.278, 16.961], [4.521, 10.176, 14.443], [9.718, 2.236, 17.636], [7.913, 6.058, 19.926], [2.55, 3.7, 15.694], [4.851, 3.758, 12.495], [1.006, 10.337, 11.258], [9.183, 10.034, 14.031], [7.532, 8.588, 13.469], [2.711, 9.366, 15.404], [6.146, 9.172, 17.96], [9.024, 9.673, 17.168], [0.199, 1.377, 15.138]]}, "structure_after_r2SCAN": {"cell_angstrom": [10.5, 10.5, 29.0], "elements": "O O O Si O Si Si Si O O O O O O Si O Si Si O O O O O O Si O Si O O Si Si Si O Si O O O Si Si O O O O O O O O Si O O O Si O Si O O O O O O Si O Si O Si O Si O Si O Si O O O O O O O Hf O O O O O O Hf Hf Hf O Hf O Hf O O Hf O O O O O O O O O O Hf O O Hf O O O O Hf O Hf Hf O O O O Hf O Hf O O Hf O O O Hf Hf O O Hf Hf Hf Hf O Hf Hf O O Hf Eu Eu Eu La O La O O Eu O Eu O O O O Eu O O O O", "tags": "10100011111111100111100011000101010111110011101110101110000000100111000011211211212212221111122212121121122211221111222221211221111121222221222111111111111111111111", "positions_angstrom": [[1.412, 7.778, 12.041], [4.009, 0.845, 5.598], [2.63, 1.051, 9.789], [4.506, 9.771, 5.713], [3.148, 3.468, 6.065], [2.521, 4.906, 6.662], [3.571, 5.02, 9.604], [9.352, 2.89, 9.138], [5.804, 9.669, 12.42], [1.69, 2.219, 12.03], [9.334, 2.378, 12.878], [1.451, 6.832, 15.871], [2.611, 5.9, 10.558], [8.727, 7.137, 12.277], [5.31, 2.282, 12.132], [4.399, 2.02, 7.958], [7.486, 9.611, 5.904], [3.866, 2.044, 9.52], [1.505, 8.277, 9.565], [3.496, 9.148, 11.238], [5.658, 7.456, 11.223], [7.993, 0.663, 5.763], [10.472, 0.589, 6.148], [8.596, 8.468, 5.49], [5.107, 9.024, 11.116], [7.698, 6.253, 9.998], [9.773, 7.464, 6.046], [3.448, 8.718, 5.002], [9.188, 4.302, 8.175], [1.884, 8.954, 11.009], [3.411, 1.947, 6.661], [8.118, 3.068, 12.043], [0.634, 7.739, 5.156], [1.316, 1.401, 10.728], [2.069, 1.305, 7.319], [6.685, 2.477, 17.378], [8.173, 1.691, 15.187], [9.026, 6.9, 10.734], [1.265, 6.215, 11.492], [8.413, 3.15, 10.441], [2.666, 6.396, 5.954], [0.243, 10.16, 8.543], [9.336, 8.352, 9.992], [3.247, 3.487, 9.939], [1.248, 5.238, 12.731], [9.349, 5.873, 5.973], [5.695, 9.68, 9.739], [10.504, 6.212, 16.36], [10.412, 6.043, 10.557], [8.902, 1.745, 8.041], [5.015, 1.763, 10.616], [9.834, 4.478, 6.687], [5.161, 5.252, 9.893], [9.412, 1.354, 14.135], [0.236, 2.261, 9.787], [1.863, 9.152, 6.842], [10.144, 7.732, 7.623], [6.03, 9.548, 5.132], [9.42, 3.087, 5.882], [0.948, 4.583, 6.836], [9.185, 1.55, 6.441], [3.348, 5.159, 8.019], [6.116, 6.54, 9.922], [7.209, 9.273, 7.467], [2.166, 7.961, 5.728], [4.386, 1.643, 13.306], [0.032, 8.602, 8.928], [7.682, 4.474, 12.7], [1.078, 0.036, 7.203], [4.611, 9.432, 7.311], [5.838, 8.989, 8.265], [5.655, 7.423, 8.654], [9.312, 7.168, 15.834], [7.986, 0.665, 18.799], [1.626, 4.616, 23.553], [4.262, 5.218, 17.208], [0.28, 4.682, 20.053], [4.065, 1.107, 23.603], [2.842, 3.278, 19.769], [3.033, 7.416, 18.585], [1.662, 2.869, 21.596], [6.07, 4.118, 15.118], [1.625, 1.116, 23.55], [6.878, 8.11, 23.554], [10.482, 1.09, 19.904], [5.503, 4.61, 22.08], [0.255, 4.612, 22.078], [8.171, 6.359, 23.178], [4.054, 5.827, 13.931], [10.018, 2.928, 19.205], [6.723, 6.932, 14.409], [1.414, 6.54, 19.422], [6.691, 6.445, 17.831], [4.068, 4.609, 23.604], [5.503, 1.108, 22.081], [9.316, 1.112, 23.606], [4.397, 2.757, 18.749], [1.664, 9.86, 21.596], [8.234, 3.904, 19.109], [9.319, 4.611, 23.603], [10.423, 4.634, 15.963], [0.381, 8.128, 19.974], [9.634, 2.864, 21.788], [4.587, 7.724, 16.149], [10.486, 6.253, 18.01], [8.169, 9.858, 23.179], [9.639, 9.864, 21.79], [4.386, 2.858, 21.79], [6.75, 9.686, 19.532], [8.396, 8.543, 19.397], [6.913, 6.361, 21.594], [9.637, 6.361, 21.784], [3.088, 5.158, 19.731], [4.723, 6.267, 18.879], [5.611, 7.954, 19.939], [1.141, 2.767, 16.348], [8.168, 2.861, 23.18], [4.388, 9.858, 21.788], [6.914, 9.855, 21.597], [6.878, 4.613, 23.55], [1.627, 8.109, 23.547], [3.333, 6.124, 15.701], [1.664, 6.357, 21.591], [7.292, 0.484, 16.678], [6.885, 9.491, 15.182], [4.388, 6.358, 21.787], [0.252, 1.114, 22.08], [5.709, 0.986, 20.026], [1.06, 9.647, 17.699], [5.755, 4.708, 19.928], [9.902, 9.859, 18.792], [5.987, 5.229, 13.549], [9.319, 8.109, 23.6], [1.467, 3.146, 18.421], [0.255, 8.11, 22.075], [5.506, 8.108, 22.08], [2.919, 6.358, 23.176], [2.918, 2.86, 23.179], [4.068, 8.108, 23.604], [6.548, 7.766, 16.248], [2.919, 9.857, 23.178], [6.911, 2.859, 21.597], [6.875, 1.109, 23.55], [6.427, 2.786, 19.35], [4.507, 2.835, 16.436], [3.241, 9.86, 17.307], [2.74, 3.754, 13.097], [0.364, 9.243, 15.423], [6.896, 2.012, 12.306], [8.142, 3.927, 16.212], [5.181, 0.71, 16.135], [2.626, 1.532, 16.714], [4.571, 10.19, 14.293], [9.795, 2.494, 17.32], [8.102, 6.295, 19.571], [2.607, 3.978, 15.446], [4.955, 3.877, 12.309], [1.022, 10.321, 11.219], [9.352, 10.277, 13.755], [7.737, 8.8, 13.194], [2.696, 9.52, 15.271], [6.224, 9.383, 17.637], [9.069, 9.914, 16.908], [0.331, 1.592, 14.916]]}, "run_times": ["melt and quench of 2 cells with the learned potential PET-MAD, 64 runs (164 atoms): 1,841 to 7,386 s each on 4 vCPUs (AMD EPYC, Intel Xeon).", "r²SCAN relaxation in VASP, 128 runs (164 atoms): 1,684 to 7,032 s each on 16 vCPUs (AMD EPYC, Intel Xeon).", "HSE06 single point in VASP, 4 runs (164 atoms): 1,469 to 5,395 s each on 16 vCPUs (AMD EPYC, Intel Xeon)."]}